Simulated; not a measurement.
{"film": "amorphous In–Ga–Zn oxide (In:Ga:Zn = 2:1:2)", "defect": "none", "method": "Plane-wave PAW DFT in VASP 6.6.1, with the potentials In_d, Ga_d_GW, Zn, O and H, at 450 eV, in a periodic amorphous cell of about 72 metal atoms, made self-consistent at the one k-point (¼, ¼, ¼). Each run begins with a rough one in PBEsol, which in a charged cell gives a BRMIX warning, as it starts from neutral atoms. Every run is a single point at a structure that r²SCAN relaxed in our DFT code, in a cell that a learned potential had quenched. r²SCAN and LAK are meta-GGAs, and HSE06 is a screened hybrid. A shift is a core electron's binding energy, as XPS sees it, less its element's mean in the perfect cell. An initial-state shift has no hole, and is that of the depth of r²SCAN's 1s level, for the metals too. A shift with the hole comes from the cost in total energy of taking an electron from one atom's O 1s, In 3d, Ga 2p or Zn 2p shell and out of the cell, while the valence electrons relax, without spin, and the atoms and the other core electrons are held. That cost less the 1s level's depth is set against its mean over eight O, or two atoms of that metal, drawn at random from the perfect cell, and the difference is added to the initial-state shift. So a cell's drawn atoms of one element have the same mean shift in every method, and the methods' agreement on the metals is partly by construction. The crystals were relaxed in r²SCAN in VASP, and then run likewise. In, Ga and Zn count as bonded to O within 2.65, 2.35 and 2.5 Å, and to H within 2.45, 2.2 and 2.25, and H to O within 1.3.", "film's_making": "The film is modelled by 7 cubic, periodic and stoichiometric cells of 161 atoms, with no surface and no hydrogen of their own. A learned potential cooled each from a melt, at 10 K/ps from 1,900 to 700 K, at no pressure. 1 more of this film's cells was dropped for beginning to crystallise. r²SCAN relaxed the cells to zero pressure, though a cube keeps a shear stress of about 1 GPa, and aged them: it put a vacancy (neutral, and +2) or a proton at each O, or a hydride beside each metal atom, relaxed, undid that and relaxed again, and kept any form that was over 0.04 eV lower with no O–O or metal–metal bond. A wider search can still find lower ones. A sputtered or ALD film isn't made so, and its structure may differ.", "known_errors": "An initial-state shift can have the wrong sign beside a defect: in our first 450 or so defects, r²SCAN's hole added 0.4 to 1.0 eV at a hydroxyl, and took 0.3 to 1.0 eV from a metal with trapped electrons, 0.2 ± 0.1 from a hydride's metal and 0.1 ± 0.2 from an O beside a vacancy. Beside a charged defect that was alone, with no free carriers, the shifts would be roughly 0.2 eV higher for each positive charge and lower for each negative one, which can be 100% of them, and that isn't added. The few drawn atoms leave the zero of the shifts with a hole unsure by about 0.04 eV, or 8% of a shift of 0.5 eV. In five defects' cells, a cutoff of 600 eV or four k-points moved r²SCAN's shifts by at most 0.01 eV, or 2% of their mean size. Between gases, such shifts were within about 5% of those of PySCF with all electrons, though each metal had only two or three gases. No larger cell was tried, and no second code has repeated a film.", "lab_check": "Against hydroxyls' measured O 1s shifts in eight crystalline hydroxides and oxyhydroxides, r²SCAN's were 14% (0.16 eV) off on average, mostly too small, which passes our bar of 25%. LAK's and HSE06's were 12% off. In amorphous InGaZnO₄, ZnGa₂O₄ and ZnAl₂O₄, seven separations of O 1s from a metal's line, less the same in that metal's own oxide, were 92% (0.23 eV) off in r²SCAN, which misses that bar, though the sources themselves scatter by 0.1 to 0.3 eV. The shifts of metal–metal bonds in GaSe and InSe had the right sign and were 33% too small, but are too few for a test. No shift at a vacancy or a hydride was checked.", "series": "XPS shifts: perfect cells of amorphous In–Ga–Zn oxide (In:Ga:Zn = 2:1:2)", "cell": {"name": "cell 6", "atoms": "In28 Ga14 Zn28 O91", "side_Å": 12.82, "film's_density_g/cm³": 6.03}, "atoms": [{"line": "In 3d of atom 8", "neighbours": "O at 2.03, 2.06, 2.11, 2.24 and 2.46 Å; nearest metal Zn at 3.08 Å", "initial-state_shift_in_r²SCAN_eV": 0.21, "shift_with_the_hole_eV": {"r²SCAN": 0.21, "LAK": 0.21, "HSE06": 0.23}}, {"line": "In 3d of atom 22", "neighbours": "O at 2.12, 2.18, 2.21, 2.23, 2.24 and 2.31 Å; nearest metal Ga at 3.11 Å", "initial-state_shift_in_r²SCAN_eV": 0.15, "shift_with_the_hole_eV": {"r²SCAN": 0.15, "LAK": 0.15, "HSE06": 0.13}}, {"line": "Ga 2p of atom 31", "neighbours": "O at 1.80, 1.84, 1.84 and 1.89 Å; nearest metal Zn at 2.99 Å", "initial-state_shift_in_r²SCAN_eV": -0.02, "shift_with_the_hole_eV": {"r²SCAN": 0.03, "LAK": 0.02, "HSE06": 0.03}}, {"line": "Ga 2p of atom 39", "neighbours": "O at 1.80, 1.84, 1.87 and 1.98 Å; nearest metal Zn at 2.89 Å", "initial-state_shift_in_r²SCAN_eV": 0.21, "shift_with_the_hole_eV": {"r²SCAN": 0.16, "LAK": 0.17, "HSE06": 0.16}}, {"line": "Zn 2p of atom 51", "neighbours": "O at 1.89, 1.98, 1.99 and 2.09 Å; nearest metal Zn at 3.20 Å", "initial-state_shift_in_r²SCAN_eV": -0.19, "shift_with_the_hole_eV": {"r²SCAN": -0.14, "LAK": -0.13, "HSE06": -0.13}}, {"line": "Zn 2p of atom 69", "neighbours": "O at 1.89, 1.92, 2.01 and 2.05 Å; nearest metal In at 2.87 Å", "initial-state_shift_in_r²SCAN_eV": 0.04, "shift_with_the_hole_eV": {"r²SCAN": -0.01, "LAK": -0.02, "HSE06": -0.02}}, {"line": "O 1s of atom 76", "neighbours_(and_how_many_O_each_metal_has)": "Ga at 1.85 Å (5 O), Zn at 1.97 Å (4 O), In at 2.20 Å (6 O), In at 2.58 Å (6 O)", "initial-state_shift_in_r²SCAN_eV": -0.47, "shift_with_the_hole_eV": {"r²SCAN": -0.43, "LAK": -0.42, "HSE06": -0.45}}, {"line": "O 1s of atom 83", "neighbours_(and_how_many_O_each_metal_has)": "Zn at 1.91 Å (4 O), Ga at 1.94 Å (5 O), Ga at 1.97 Å (5 O), Zn at 2.25 Å (5 O)", "initial-state_shift_in_r²SCAN_eV": -0.4, "shift_with_the_hole_eV": {"r²SCAN": -0.26, "LAK": -0.29, "HSE06": -0.28}}, {"line": "O 1s of atom 91", "neighbours_(and_how_many_O_each_metal_has)": "Ga at 1.84 Å (4 O), Zn at 2.01 Å (4 O), Zn at 2.07 Å (4 O), In at 2.21 Å (6 O)", "initial-state_shift_in_r²SCAN_eV": 0.38, "shift_with_the_hole_eV": {"r²SCAN": 0.54, "LAK": 0.54, "HSE06": 0.55}}, {"line": "O 1s of atom 93", "neighbours_(and_how_many_O_each_metal_has)": "Zn at 2.01 Å (4 O), In at 2.03 Å (4 O), In at 2.10 Å (5 O)", "initial-state_shift_in_r²SCAN_eV": -0.35, "shift_with_the_hole_eV": {"r²SCAN": -0.48, "LAK": -0.48, "HSE06": -0.47}}, {"line": "O 1s of atom 111", "neighbours_(and_how_many_O_each_metal_has)": "Ga at 1.81 Å (4 O), Zn at 2.00 Å (4 O), In at 2.11 Å (5 O)", "initial-state_shift_in_r²SCAN_eV": -0.39, "shift_with_the_hole_eV": {"r²SCAN": -0.19, "LAK": -0.17, "HSE06": -0.2}}, {"line": "O 1s of atom 117", "neighbours_(and_how_many_O_each_metal_has)": "Zn at 1.97 Å (4 O), In at 2.04 Å (6 O), In at 2.09 Å (5 O)", "initial-state_shift_in_r²SCAN_eV": -0.74, "shift_with_the_hole_eV": {"r²SCAN": -0.74, "LAK": -0.76, "HSE06": -0.77}}, {"line": "O 1s of atom 138", "neighbours_(and_how_many_O_each_metal_has)": "Zn at 1.99 Å (5 O), In at 2.18 Å (5 O), In at 2.24 Å (5 O), In at 2.26 Å (6 O)", "initial-state_shift_in_r²SCAN_eV": 0.08, "shift_with_the_hole_eV": {"r²SCAN": -0.13, "LAK": -0.11, "HSE06": -0.1}}, {"line": "O 1s of atom 146", "neighbours_(and_how_many_O_each_metal_has)": "Zn at 2.01 Å (4 O), In at 2.10 Å (4 O), In at 2.23 Å (5 O), In at 2.28 Å (6 O)", "initial-state_shift_in_r²SCAN_eV": 0.43, "shift_with_the_hole_eV": {"r²SCAN": 0.23, "LAK": 0.23, "HSE06": 0.28}}], "initial-state_shifts_of_all_its_atoms_in_r²SCAN_eV": {"In": {"atoms": 28, "standard_deviation": 0.32, "least": -0.73, "most": 0.47, "mean_by_neighbours,_where_three_or_more_have_them": {"the 4 with 4 O": 0.06, "the 13 with 5 O": 0.08, "the 11 with 6 O": -0.12}}, "Ga": {"atoms": 14, "standard_deviation": 0.27, "least": -0.62, "most": 0.4, "mean_by_neighbours,_where_three_or_more_have_them": {"the 9 with 4 O": -0.08, "the 5 with 5 O": 0.14}}, "Zn": {"atoms": 28, "standard_deviation": 0.22, "least": -0.4, "most": 0.52, "mean_by_neighbours,_where_three_or_more_have_them": {"the 23 with 4 O": 0.04, "the 5 with 5 O": -0.19}}, "O": {"atoms": 91, "standard_deviation": 0.36, "least": -0.93, "most": 0.73, "mean_by_neighbours,_where_three_or_more_have_them": {"the 3 with Ga2Zn": 0.02, "the 5 with GaZn2": -0.1, "the 5 with In2Ga": -0.01, "the 5 with In2GaZn": -0.07, "the 10 with In2Zn": -0.45, "the 6 with In2Zn2": 0.02, "the 15 with In3Zn": 0.11, "the 4 with InGa2": 0.17, "the 8 with InGaZn": -0.27, "the 12 with InGaZn2": 0.26, "the 4 with InZn3": 0.29}}}, "mean_binding_energy_of_O_1s_less_a_metal_line's,_less_the_same_in_its_crystalline_oxide_eV": {"In 3d, against In₂O₃": {"r²SCAN": 0.08, "LAK": 0.06, "HSE06": 0.02}, "Ga 2p, against β-Ga₂O₃": {"r²SCAN": -0.33, "LAK": -0.31, "HSE06": -0.36}, "Zn 2p, against ZnO": {"r²SCAN": -0.32, "LAK": -0.29, "HSE06": -0.28}}, "mean_seconds_for_one_hole_on_16_vCPUs,_with_the_last_two_starting_from_r²SCAN's_orbitals": {"the start in PBEsol": 235, "r²SCAN": 338, "LAK": 447, "HSE06": 2386}, "run_times": ["r²SCAN ground state, with core levels and field gradients, in VASP (161 atoms): 481 s on 16 vCPUs (Intel Xeon).", "single points with a core hole in r²SCAN, then LAK, then HSE06, in VASP, 14 runs (161 atoms): 2,464 to 5,006 s each on 16 vCPUs (AMD EPYC, Intel Xeon).", "LAK ground state, with core levels and field gradients, in VASP (161 atoms): 859 s on 16 vCPUs (Intel Xeon).", "HSE06 ground state, with core levels and field gradients, in VASP (161 atoms): 1,785 s on 16 vCPUs (Intel Xeon)."]}